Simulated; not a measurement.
{"formula": "Sr2FeSbO6", "space_group": "I4/m", "property": "band gap and magnetic moments under pressure", "method": {"name": "r²SCAN+U (U = 2.5 eV on Fe), from cells of slightly less and more volume with the shape and atoms relaxed, at 0 K", "program": "dft", "known_error": "In our tests of r²SCAN on nine mostly stiff crystals without moments, the gap's dE/d ln V was on average 1.0 eV from the measured one and its dE/dP 7 meV per GPa, though a soft crystal's error per GPa can be many times that, and those tests say nothing of a magnet's slopes."}, "notes": ["The slopes leave out spin–orbit coupling, which can change them.", "The remaining notes are on the crystal's structure and ground state.", "In our tests on oxides, the gap in r²SCAN with a U missed measured ones by 0.5 eV on average, and was about as often too wide as too narrow.", "r²SCAN+U can choose the wrong magnetic order, or give one to a crystal that really has none."], "caution": "Some of these results are doubtful; see the notes after them.", "structure": {"cell": {"a": 5.582, "c": 8.003}, "sites": [["Sr", "4d", 0, 0.5, 0.25], ["Fe", "2a", 0, 0, 0], ["Sb", "2b", 0, 0, 0.5], ["O", "4e", 0, 0, 0.2524], ["O", "8h", 0.2152, 0.2891, 0]], "relaxed_in": "r²SCAN+U (U = 2.5 eV on Fe)", "starting_structure": "a calculated one from the Open Quantum Materials Database"}, "values": {"gap_slope_with_pressure_meV_per_GPa": 7.3, "gap_slope_with_log_volume_eV": -1.2, "least_direct_gap_slope_with_log_volume_eV": 0.06, "log_moment_slope_with_log_volume": 0.0, "hydrostatic_bulk_modulus_GPa": 165}, "ground_state": {"method": "r²SCAN+U", "program": "dft", "energy_above_hull_meV_per_atom": 0, "band_gap_eV": 2.49, "band_gap_with_spin_orbit_eV": 2.48, "magnetic_order": "antiferromagnetic"}, "notes_on_the_results": {"notes": ["With 2% less and more volume (steps of 0.02 in ln V), and the shape and atoms relaxed, in the same magnetic order, the pressure changes by +3.45 and −3.15 GPa, which is a bulk modulus of 165 GPa. Each 1% of volume changes a by 0.35% and c by 0.29%.", "The r²SCAN+U gap changes by +21 meV when squeezed and by −27 meV when stretched, so dE/d ln V is −1.20 eV and dE/dP is 7.3 meV per GPa.", "The least direct gap changes by −4 meV when squeezed and by −1 meV when stretched, so its dE/d ln V is 0.06 eV and its dE/dP is −0.3 meV per GPa. The two sides differ, so that slope is rough.", "The integral of the spin density's size, which is 0.49 μB per atom, changes by −0.01% when squeezed and by 0.00% when stretched, so d ln m/d ln V is 0.00.", "Its elastic constants didn't settle whether the structure is mechanically stable, and these results are for it with its symmetry kept.", "A slope of under 1 eV in the volume is within the method's error, so even its sign is unsure."]}, "run_times": {"this_property": ["r²SCAN+U relaxation in a fixed cell, 5 runs (20 atoms, 150 k-points, spin-polarised): from 15 s (1 step) to 26 s (4 steps) on 16 vCPUs (AMD EPYC), summing to 1.7 min.", "r²SCAN+U single point with band energies, 3 runs (20 atoms, 150 k-points, bands at 30 k-points, spin-polarised): 15 to 23 s each on 16 vCPUs (AMD EPYC), summing to 57 s.", "Together these used 42 vCPU-minutes."]}}